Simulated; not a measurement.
{"material": "amorphous SiO₂/largely crystalline HfO₂ with an oxide layer of 75% Al and 25% Ce", "family": "dipole layers between amorphous silica and largely crystalline hafnia", "design": {"dopant": "Al", "codopant": "Ce", "share": 25}, "added_cations_1e14_per_cm2": {"Al": 5.44, "Ce": 1.81}, "method": "Learned potentials made this structure. NEP89 quenched the two films, and PET-MAD relaxed them, and then, with every mass set to 25 u, melted the middle of the stack at 5000 K, held it at 3200 K for 4.5 ps, cooled it to 1400 K in 9 ps and then to 100 K, and relaxed it. r²SCAN at 500 eV (PAW, Γ point, dipole correction) then relaxed it for up to 12 steps, towards 0.12 eV/Å. Atoms tagged 0 stayed where the potentials put them, and those tagged 2 moved as one body. The undoped stacks' and crystalline oxides' values were calculated beforehand in the DFT code, with the same PAW files. A threshold shift is the vacuum step of a blank, which is the same stack with a layer of HfO₂, less this stack's.", "check_against_measurements": "This method missed its check: for six elements, differences between mean shifts were 0.32 V off, where 0.25 was allowed and predicting no change gives 0.44. That supports a large change's direction, and not its size. The other quantities are unchecked. Measured with Al alone, in other stacks: +40 mV for each 10¹⁴/cm² (Suarez-Segovia et al., IEEE Electron Device Letters), and +0.12 V for 0.56 nm of its oxide (Zheng et al., IEEE Transactions on Electron Devices, 2022). No measured shift was compared for Ce.", "limits": "There is no silicon channel, gate metal or fixed charge, and the layer was put at the interface by hand. The potentials have no explicit long-range electrostatics. PET-MAD's energies favour large dipoles more than r²SCAN's do, so it probably exaggerates differences between layers. The slab's free faces can set its gap. The melt's height is fixed by an assumed volume for each oxide, which the added thickness mostly repeats.", "note": "This is one small glass. Its step scatters from glass to glass by 0.6 to 1.2 V, depending on the layer, so only the mean of many is a prediction. A state's shares are as the DFT code divides it among the atoms, and another division would give other shares.", "zero_of_the_shifts": "The blank only adds HfO₂ to HfO₂, which should shift nothing, yet its vacuum step lies 0.26 ± 0.05 V from that of the stack with no layer, for an unknown cause. So the zero of these shifts is unsure by about that much, and those from the blank were mostly more negative than the measured ones. This layer's mean shift is negative from the blank and positive from the stack with no layer, so the calculation doesn't show which way it moves a threshold.", "threshold_shift_of_all_cells_V": {"mean": -0.021, "standard_error": 0.073, "cells": 122, "mean_from_the_stack_with_no_layer": 0.248}, "r2SCAN": {"vacuum_step_hafnia_less_silica_eV": -2.411, "slab_gap_eV": 1.291, "highest_filled_state_shares": {"O": 0.95, "Si": 0.01, "Hf": 0.01, "Al": 0.04, "Ce": 0.0}, "lowest_empty_state_shares": {"O": 0.04, "Si": 0.0, "Hf": 0.0, "Al": 0.0, "Ce": 0.96}, "threshold_shift_V": 0.582, "largest_force_left_eV_per_angstrom": 0.234, "dopants": {"Al": {"effective_coordination_number": 3.98, "oxygen_bond_angstrom": 1.765, "share_of_its_oxygens_on_Si": 0.33, "share_of_its_oxygens_on_Hf": 0.56}, "Ce": {"effective_coordination_number": 4.01, "oxygen_bond_angstrom": 2.167, "share_of_its_oxygens_on_Si": 0.38, "share_of_its_oxygens_on_Hf": 0.5}}, "Si_O_Si_bridges": 43, "oxygens_on_one_Si": 10, "O_O_bonds": 0}, "structure_from_the_learned_potentials": {"cell_angstrom": [10.5, 10.5, 29.0], "elements": "O O Si O O Si O O O O Si Si O Si O O Si Si Si O Si O O O Si Si O O O O Si Si O O O O Si O O O O O Si O Si Si O Si O O O O Si O O O O O O O O Si O Si Si Si O O Si O O O O O Hf O O O O O O Hf Hf Hf Hf O Hf Hf O O O O O O O Hf O Hf O O O O O O Hf O Hf Hf O O Hf O Hf O O O O O Hf Hf Hf O O Hf O O O Hf O O O Hf Hf O O Hf O O O O Hf Hf O O Al O Al Ce O Al Al O O O O O O Al O O Al Ce O O O", "tags": "100111001101111001110010100101000110100000010100001100010110011111110101211221212111122111112222212112211222112221221111111122221112212212112222111111111111111111111", "positions_angstrom": [[1.44, 6.167, 11.11], [4.109, 6.675, 7.511], [1.584, 4.051, 8.034], [9.207, 9.843, 12.375], [6.559, 5.857, 11.375], [1.361, 4.571, 11.102], [2.352, 7.379, 5.758], [8.678, 5.124, 7.651], [3.39, 2.017, 10.362], [8.744, 3.322, 9.696], [1.629, 8.667, 6.478], [6.83, 7.28, 12.068], [0.69, 0.52, 13.611], [1.497, 9.032, 9.631], [6.244, 10.42, 12.909], [1.655, 8.47, 8.104], [7.398, 9.168, 8.567], [2.815, 6.954, 11.376], [9.057, 8.993, 11.016], [1.914, 8.158, 15.059], [3.836, 0.393, 6.336], [2.869, 3.189, 7.566], [2.97, 7.057, 12.979], [0.127, 3.354, 7.87], [1.993, 6.682, 14.271], [7.943, 5.652, 6.287], [7.91, 9.407, 5.467], [10.489, 8.88, 10.235], [6.96, 10.434, 7.647], [2.571, 8.357, 10.631], [5.672, 6.67, 7.93], [6.789, 10.482, 6.026], [5.194, 10.15, 5.786], [2.056, 0.046, 9.575], [5.696, 8.324, 11.556], [5.534, 3.272, 6.692], [9.764, 0.771, 12.89], [0.074, 8.82, 5.99], [6.182, 8.06, 8.626], [6.534, 6.389, 6.599], [7.602, 4.289, 5.415], [2.514, 9.981, 6.084], [3.943, 3.288, 6.336], [4.742, 10.396, 10.43], [9.007, 8.393, 6.193], [5.104, 9.788, 11.915], [3.984, 0.674, 7.941], [2.973, 6.073, 6.505], [8.116, 2.613, 7.318], [3.692, 1.853, 5.582], [10.377, 4.203, 11.533], [1.745, 4.162, 9.606], [9.042, 3.619, 8.165], [3.614, 4.779, 5.682], [7.008, 1.477, 5.382], [4.047, 6.22, 10.629], [8.846, 6.849, 5.64], [2.527, 3.882, 12.007], [7.95, 3.322, 12.153], [8.65, 8.45, 7.791], [5.913, 5.393, 8.899], [3.576, 0.643, 9.547], [9.892, 1.687, 11.559], [9.208, 3.136, 11.225], [3.827, 2.991, 11.568], [5.38, 5.317, 10.448], [8.342, 7.642, 11.549], [5.032, 3.831, 10.897], [7.038, 2.917, 6.152], [7.967, 9.658, 9.986], [1.665, 5.462, 7.256], [4.379, 2.353, 12.95], [0.445, 6.02, 23.612], [6.732, 7.861, 17.569], [10.418, 6.019, 18.161], [8.085, 7.761, 21.603], [5.365, 0.766, 21.798], [9.131, 4.262, 17.947], [8.13, 2.509, 23.558], [4.161, 9.574, 19.952], [0.44, 2.52, 23.617], [5.482, 9.564, 17.916], [2.879, 7.962, 19.494], [7.012, 0.011, 14.716], [5.216, 6.035, 17.95], [0.438, 9.523, 23.618], [6.838, 4.26, 23.185], [7.891, 7.806, 19.452], [9.322, 9.445, 19.903], [6.636, 7.121, 13.647], [8.317, 6.355, 15.442], [6.664, 6.1, 19.439], [8.085, 4.258, 21.6], [8.13, 9.506, 23.564], [5.364, 4.266, 21.795], [1.587, 7.771, 23.189], [0.115, 0.768, 21.801], [2.997, 0.815, 19.482], [2.835, 7.777, 21.602], [3.621, 4.624, 17.727], [6.818, 9.516, 19.518], [8.085, 0.758, 21.605], [5.364, 7.769, 21.797], [4.084, 2.563, 19.986], [2.823, 4.123, 19.512], [0.113, 7.77, 21.802], [4.249, 2.516, 22.084], [6.836, 7.761, 23.188], [1.62, 0.052, 16.459], [6.531, 4.134, 14.174], [1.585, 0.77, 23.192], [8.134, 6.005, 23.558], [9.501, 2.515, 22.087], [8.384, 9.356, 15.639], [5.688, 2.514, 23.612], [2.881, 9.522, 23.563], [0.969, 4.58, 19.074], [8.889, 2.534, 19.932], [7.854, 4.353, 19.459], [0.15, 2.815, 17.99], [5.502, 2.294, 17.208], [9.732, 0.941, 17.982], [3.765, 6.015, 19.913], [8.246, 0.626, 19.404], [2.836, 4.269, 21.599], [2.886, 6.021, 23.553], [2.883, 2.524, 23.561], [9.503, 6.015, 22.086], [0.329, 5.782, 16.359], [6.352, 1.89, 15.322], [9.159, 6.049, 19.946], [9.499, 9.518, 22.09], [6.834, 0.761, 23.19], [4.21, 7.868, 17.984], [5.692, 6.014, 23.609], [4.253, 6.017, 22.081], [1.32, 7.409, 18.46], [0.115, 4.265, 21.801], [4.211, 0.841, 17.862], [1.738, 9.759, 19.227], [1.59, 4.268, 23.187], [4.248, 9.518, 22.088], [5.688, 9.514, 23.616], [2.836, 0.775, 21.606], [2.799, 4.168, 16.145], [6.828, 0.977, 17.979], [9.89, 5.535, 14.916], [0.355, 9.491, 17.521], [5.689, 5.8, 16.144], [6.73, 5.798, 14.758], [5.22, 2.954, 14.325], [1.61, 2.231, 19.276], [1.422, 3.18, 16.615], [0.506, 6.279, 13.802], [9.314, 3.954, 14.678], [8.584, 1.349, 13.93], [9.186, 7.714, 17.794], [8.078, 3.155, 13.862], [3.749, 9.838, 12.839], [6.248, 3.804, 18.3], [8.066, 7.823, 16.361], [2.412, 10.098, 14.402], [2.76, 5.518, 15.089], [5.573, 9.848, 15.958], [4.157, 3.058, 15.728]]}, "structure_after_r2SCAN": {"cell_angstrom": [10.5, 10.5, 29.0], "elements": "O O Si O O Si O O O O Si Si O Si O O Si Si Si O Si O O O Si Si O O O O Si Si O O O O Si O O O O O Si O Si Si O Si O O O O Si O O O O O O O O Si O Si Si Si O O Si O O O O O Hf O O O O O O Hf Hf Hf Hf O Hf Hf O O O O O O O Hf O Hf O O O O O O Hf O Hf Hf O O Hf O Hf O O O O O Hf Hf Hf O O Hf O O O Hf O O O Hf Hf O O Hf O O O O Hf Hf O O Al O Al Ce O Al Al O O O O O O Al O O Al Ce O O O", "tags": "100111001101111001110010100101000110100000010100001100010110011111110101211221212111122111112222212112211222112221221111111122221112212212112222111111111111111111111", "positions_angstrom": [[1.556, 6.108, 11.248], [4.109, 6.675, 7.511], [1.584, 4.051, 8.034], [9.303, 9.777, 12.326], [6.709, 5.801, 11.368], [1.456, 4.514, 11.135], [2.352, 7.379, 5.758], [8.678, 5.124, 7.651], [3.517, 1.957, 10.398], [8.767, 3.364, 9.722], [1.629, 8.667, 6.478], [7.055, 7.247, 11.973], [1.043, 0.321, 13.191], [1.588, 9.037, 9.61], [6.593, 10.475, 12.679], [1.655, 8.47, 8.104], [7.398, 9.168, 8.567], [2.872, 6.984, 11.453], [9.152, 8.972, 10.926], [1.86, 8.035, 15.245], [3.836, 0.393, 6.336], [2.869, 3.189, 7.566], [2.86, 7.368, 13.064], [0.127, 3.354, 7.87], [2.029, 6.619, 14.365], [7.943, 5.652, 6.287], [7.91, 9.407, 5.467], [10.585, 8.92, 10.191], [6.96, 10.434, 7.647], [2.64, 8.308, 10.596], [5.672, 6.67, 7.93], [6.789, 10.482, 6.026], [5.194, 10.15, 5.786], [2.184, 0.026, 9.636], [5.956, 8.306, 11.434], [5.534, 3.272, 6.692], [10.054, 0.677, 12.689], [0.074, 8.82, 5.99], [6.182, 8.06, 8.626], [6.534, 6.389, 6.599], [7.602, 4.289, 5.415], [2.514, 9.981, 6.084], [3.943, 3.288, 6.336], [4.979, 10.385, 10.269], [9.007, 8.393, 6.193], [5.458, 9.812, 11.723], [3.984, 0.674, 7.941], [2.973, 6.073, 6.505], [8.116, 2.613, 7.318], [3.692, 1.853, 5.582], [10.48, 4.114, 11.578], [1.788, 4.194, 9.607], [9.042, 3.619, 8.165], [3.614, 4.779, 5.682], [7.008, 1.477, 5.382], [4.179, 6.241, 10.882], [8.846, 6.849, 5.64], [2.637, 3.811, 12.005], [8.142, 3.138, 12.274], [8.65, 8.45, 7.791], [5.913, 5.393, 8.899], [3.698, 0.619, 9.538], [10.039, 1.593, 11.359], [9.306, 3.061, 11.211], [3.959, 2.966, 11.558], [5.468, 5.327, 10.473], [8.543, 7.556, 11.388], [5.116, 3.828, 10.841], [7.038, 2.917, 6.152], [8.013, 9.662, 9.975], [1.665, 5.462, 7.256], [4.604, 2.385, 12.916], [0.822, 6.188, 23.484], [7.168, 8.008, 17.445], [10.837, 6.148, 18.101], [8.462, 7.929, 21.475], [5.741, 0.933, 21.67], [9.516, 4.399, 17.86], [8.506, 2.677, 23.429], [4.564, 9.734, 19.849], [0.816, 2.688, 23.489], [5.958, 9.714, 17.77], [3.296, 8.136, 19.352], [7.496, -0.019, 14.438], [5.578, 6.202, 17.846], [0.814, 9.69, 23.49], [7.214, 4.428, 23.056], [8.322, 7.959, 19.318], [9.749, 9.562, 19.796], [6.944, 7.232, 13.569], [8.609, 6.339, 15.409], [7.081, 6.231, 19.276], [8.462, 4.426, 21.471], [8.506, 9.674, 23.435], [5.741, 4.433, 21.666], [1.964, 7.939, 23.061], [0.491, 0.936, 21.673], [3.46, 0.984, 19.344], [3.212, 7.944, 21.474], [3.971, 4.83, 17.602], [7.258, 9.686, 19.378], [8.462, 0.925, 21.477], [5.741, 7.936, 21.668], [4.492, 2.737, 19.88], [3.224, 4.265, 19.382], [0.489, 7.938, 21.674], [4.626, 2.684, 21.956], [7.212, 7.929, 23.059], [2.108, 0.067, 16.033], [6.804, 4.288, 14.082], [1.962, 0.938, 23.064], [8.511, 6.173, 23.43], [9.877, 2.683, 21.958], [8.828, 9.331, 15.409], [6.065, 2.682, 23.484], [3.257, 9.69, 23.434], [1.356, 4.683, 18.985], [9.324, 2.668, 19.802], [8.238, 4.475, 19.324], [0.572, 2.952, 17.82], [6.092, 2.348, 16.986], [10.28, 1.025, 17.842], [4.182, 6.187, 19.782], [8.768, 0.755, 19.233], [3.213, 4.436, 21.47], [3.262, 6.188, 23.425], [3.26, 2.691, 23.432], [9.879, 6.182, 21.957], [0.687, 5.686, 16.318], [6.926, 2.008, 14.965], [9.562, 6.208, 19.829], [9.875, 9.685, 21.961], [7.211, 0.928, 23.061], [4.632, 8.057, 17.852], [6.069, 6.182, 23.48], [4.629, 6.185, 21.952], [1.746, 7.528, 18.33], [0.491, 4.433, 21.672], [4.766, 1.022, 17.784], [2.243, 9.929, 18.854], [1.967, 4.436, 23.059], [4.625, 9.686, 21.959], [6.064, 9.681, 23.487], [3.212, 0.942, 21.477], [3.265, 4.211, 16.037], [7.428, 1.067, 17.742], [10.086, 5.356, 14.999], [0.876, 9.535, 17.16], [5.942, 6.022, 16.019], [7.013, 5.902, 14.678], [5.577, 3.043, 14.152], [2.058, 2.37, 19.107], [1.91, 3.202, 16.495], [0.621, 6.103, 13.811], [9.496, 3.763, 14.936], [9.085, 1.262, 13.888], [9.628, 7.839, 17.645], [8.29, 3.01, 14.004], [4.13, 9.859, 12.666], [6.67, 3.863, 18.134], [8.485, 7.873, 16.239], [2.632, 9.737, 14.035], [3.058, 5.508, 14.918], [6.093, 10.08, 15.829], [4.675, 3.155, 15.659]]}, "run_times": ["melt and quench of 2 cells with the learned potential PET-MAD, 64 runs (165 atoms): 2,062 to 5,563 s each on 4 vCPUs (AMD EPYC, Intel Xeon).", "r²SCAN relaxation, 128 runs (165 atoms): 349 to 7,947 s each on 16 vCPUs (AMD EPYC, Intel Xeon).", "HSE06 single point, 4 runs (165 atoms): 695 to 924 s each on 16 vCPUs (AMD EPYC)."]}